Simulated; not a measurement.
{"molecule": "Fe(CO)3(NMe3)", "what": "How tricarbonyl(trimethylamine)iron ionises, takes up an electron and breaks into ions, in the gas", "formula": "C6H9FeNO3", "ligands": {"CO": "carbonyl", "NMe3": "trimethylamine"}, "about": "Each species is calculated as one molecule in vacuum, in its lowest form found. Molecules are chosen to fill series, and some have never been made.", "series": ["The ions of M(CO)3(NMe3), in the gas", "The ions of Fe(CO)3L (L neutral), in the gas", "Ions by the loss of CO from M(CO)3(NMe3), in the gas", "Ions by the loss of CO from Fe(CO)3L (L neutral), in the gas", "Ions by the loss of NMe3 from M(CO)3(NMe3), in the gas", "Ions by the loss of L from Fe(CO)3L (L neutral), in the gas"], "method": {"program": "PySCF 2.15.1, with density fitting. Our own code converges most of its orbitals, by direct minimisation, moves the atoms, and does some of its sums in a faster order.", "structures": "Relaxed in ωB97X-D3(BJ) and def2-TZVP (def2-SVP on C and H past 12 atoms), with core potentials beyond Kr, and with diffuse s and p functions for an anion. Differences of its forces gave the harmonic vibrations. Hirshfeld's charges and spins rest on spherical, spin-restricted Hartree–Fock atoms in their ground configurations, with fractional fillings.", "search": "A neutral's shapes, conformers and spins were searched with the learned potential OrbMol-v2, and then with DFT. Each ion was relaxed in its likely spins, first in def2-SVP, from the neutral's structure, from forms that the potential proposed and, with up to 8 atoms, from stretched and bent ones. It's the lowest form that any start reached, even if its bonds changed. Other isomers weren't searched for, and may lie lower.", "energies": "Differences of single points on those structures, with all electrons and scalar relativity (X2C), in x2c-TZVPPall with diffuse s, p and d functions (on H, x2c-TZVPall with a diffuse s). Each electronic state is the lowest found in ωB97X-D3(BJ), and the other methods start from it. Open shells are unrestricted, and so is a singlet where that was found to lower it. The main method is ωB97M-V, whose VV10 term is added after convergence, and B2GP-PLYP is a double hybrid. Each species has the spin that is lowest in ωB97M-V, unless all three other functionals put another lower. PBE0, and r²SCAN more so, tend to spread a hole or an extra electron too widely, which makes such ions too stable. An anion counts only if it holds its electron, in ωB97M-V and at its own structure, since the energy of one that doesn't depends on the basis.", "shared_terms": "Every method's value includes the same spin–orbit shift, from two-component X2C with Boettger's screening, in a split-valence basis, with 30% exact and 70% non-collinear Slater exchange, whose spin part is scaled where a transition metal's spin would otherwise change. In tests that scaling itself lowered a state by up to 0.14 eV (2% of an ionisation energy), and which states had it isn't recorded. The shift can also miss much of a degenerate level's lowering, which matters most in small radicals of heavy metals. Adiabatic values and thresholds are for 0 K, with the same unscaled zero-point energies. Vertical ones have none. An affinity is positive where the anion lies below the neutral.", "neutrals_whose_search_was_refined_in_PBE0-D3(BJ)_in_dft": ["Fe(CO)3(NMe3)", "CO", "Fe(CO)3", "NMe3"]}, "checks_against_measurements": ["On 24 measured vertical ionisation energies of transition metals' compounds (d⁰ and d¹⁰ halides and oxides, metallocenes and two carbonyls), ωB97M-V is off by a mean of 0.22 eV (2.3%), which passes the limit of 5% that was set beforehand, as do its trends. It had no case like this one, so this counts as unchecked.", "On 23 measured adiabatic ionisation energies of transition metals' compounds (small oxides, carbonyls, Cp compounds and three monofluorides), ωB97M-V is off by a mean of 0.22 eV (2.9%), which passes the limit of 5% that was set beforehand, as do its trends. It had no case like this one, so this counts as unchecked.", "On 36 measured adiabatic electron affinities of transition metals' compounds (mostly oxides and carbonyls, with only two halides), ωB97M-V is off by a mean of 0.20 eV (9.8%), which passes the limit of 12% that was set beforehand, as do its trends. It had no case like this one, so this counts as unchecked.", "On 14 measured vertical detachment energies (two thirds of them of metal halides' closed-shell anions), ωB97M-V is off by a mean of 0.13 eV (2.7%), but that is too few to judge. It gave no value for 1 more. Its mean signed error is -2.0%, and its largest is 0.22 eV. Its differences between related molecules are 17% off, and 5 of the 5 that are clearly not zero have the right sign. The other methods' mean errors are PBE0-D3(BJ) 11.1% on 14, r²SCAN-D4 15.0% on 14, B2GP-PLYP-D3(BJ) 5.4% on 14, CCSD(T) 1.2% on 14.", "On 16 measured thresholds of dissociative ionisation (of halomethanes, three hydrides and three carbonyls), ωB97M-V is off by a mean of 0.25 eV (2.1%), which passes the limit of 3% that was set beforehand, as do its trends. It had no case like this one, so this counts as unchecked.", "Vertical affinities and the other thresholds have no check of their own."], "check_of_the_search": "120 of these molecules, of up to 25 atoms, were drawn at random and calculated again from other starts, with twice the search. Of 63 main-group ones, 59 kept their ionisation energies and adiabatic affinity within 0.05 eV (about 0.5% of an ionisation energy), and in 1 a value changed by over 0.2 eV or only one search found the ion. Of 57 with a transition metal, 54 kept their ionisation energies and adiabatic affinity within 0.05 eV (about 0.5% of an ionisation energy), and in none a value changed by over 0.2 eV or only one search found the ion.", "check_in_a_second_code": "Psi4 1.11 repeated ωB97M-V's single points for 56 small molecules drawn at random, from its own first guess and with no search for the electronic state. Of 99 adiabatic ionisation energies and affinities, 88 agree within 0.02 eV (about 0.2% of an ionisation energy, or 1% of an affinity), and 9 differ by over 0.1 eV. In 8 of those Psi4's total energies are the higher, as they would be if it stopped in a higher state. The median difference is 0.3 meV. ", "doubts": ["Some of these results are doubtful; see the notes after them."], "ionisation": {"vertical_ionisation_energy": {"eV": {"ωB97M-V": 6.66, "PBE0-D3(BJ)": 6.84, "r²SCAN-D4": 7.21, "B2GP-PLYP-D3(BJ)": 6.59}, "agreement": "They agree on its sign, and span 0.62 eV (9% of ωB97M-V's).", "of_which_eV": {"spin–orbit": 0.0}}, "adiabatic_ionisation_energy": {"eV": {"ωB97M-V": 5.93, "PBE0-D3(BJ)": 6.31, "r²SCAN-D4": 6.94, "B2GP-PLYP-D3(BJ)": 6.11}, "agreement": "They agree on its sign, and span 1.01 eV (17% of ωB97M-V's).", "of_which_eV": {"zero-point": -0.03, "spin–orbit": 0.0}}, "the_ion's_relaxation_from_the_neutral's_structure_in_ωB97M-V_eV": -0.7, "the_orbital_that_is_emptied_in_ωB97M-V": {"percent_on": {"Fe 3d": 54, "C 2p": 22, "O 2p": 16}, "rms_radius_Å": 1.7, "without_that_electron_it_is_a": "quartet"}}, "attachment": {"vertical_electron_affinity": {"eV": {"ωB97M-V": 0.09, "PBE0-D3(BJ)": 0.2, "r²SCAN-D4": 0.47, "B2GP-PLYP-D3(BJ)": -0.31}, "agreement": "They disagree on its sign, and span 0.78 eV (867% of ωB97M-V's).", "of_which_eV": {"spin–orbit": 0.0}}, "adiabatic_electron_affinity": {"eV": {"ωB97M-V": 0.53, "PBE0-D3(BJ)": 0.71, "r²SCAN-D4": 1.1, "B2GP-PLYP-D3(BJ)": 0.4}, "agreement": "They agree on its sign, and span 0.70 eV (132% of ωB97M-V's).", "of_which_eV": {"zero-point": 0.02, "spin–orbit": 0.0}}, "anion's_vertical_detachment_energy": {"eV": {"ωB97M-V": 1.1, "PBE0-D3(BJ)": 1.21, "r²SCAN-D4": 1.45, "B2GP-PLYP-D3(BJ)": 0.75}, "agreement": "They agree on its sign, and span 0.70 eV (64% of ωB97M-V's).", "of_which_eV": {"spin–orbit": 0.0}}, "the_ion's_relaxation_from_the_neutral's_structure_in_ωB97M-V_eV": -0.42, "the_extra_electron's_orbital_in_the_relaxed_anion_in_ωB97M-V": {"percent_on": {"Fe 3d": 57, "C 2p": 22, "O 2p": 11, "beyond the free atoms' filled and partly filled shells": 5}, "rms_radius_Å": 1.7, "without_that_electron_it_is_a": "triplet"}}, "breaking": {"a_threshold_is": "The least energy that an electron has to bring, for two parts at rest in their lowest forms. An ion can appear later than that, since no barrier or rate of breaking is calculated, and attachment happens only at the molecule's resonances, which aren't calculated either. A negative threshold means that the step gives out energy. To break a bond into neutrals or an ion pair, an electron usually has to excite the molecule first, which can take several eV more than the energy given. Only the breaks that are listed were calculated, and another, such as one within a ligand or the loss of H2 or HX, may need less.", "breaks": [{"parts": [{"species": "Fe(CO)2(NMe3)", "name": "dicarbonyl(trimethylamine)iron", "spins": {"Fe(CO)2(NMe3)": "triplet", "Fe(CO)2(NMe3)⁺": "quartet", "Fe(CO)2(NMe3)⁻": "quartet"}, "in_ωB97M-V_eV": {"adiabatic ionisation energy": 5.5, "adiabatic electron affinity": -0.06}}, {"species": "CO", "name": "carbon monoxide", "spins": {"CO": "singlet", "CO⁺": "doublet"}, "in_ωB97M-V_eV": {"adiabatic ionisation energy": 14.21}, "notes": ["No form of CO⁻ was found that holds its electron and lies less than 1 eV above CO, in ωB97X-D3(BJ) and without zero-point energy."]}], "thresholds": [{"bond dissociation energy at 0 K": "Fe(CO)3(NMe3) → Fe(CO)2(NMe3) + CO", "eV": {"ωB97M-V": 1.39, "PBE0-D3(BJ)": 1.6, "r²SCAN-D4": 1.86, "B2GP-PLYP-D3(BJ)": 1.99}, "agreement": "They agree on its sign, and span 0.60 eV (43% of ωB97M-V's).", "of_which_eV": {"zero-point": -0.1, "spin–orbit": 0.0}}, {"dissociative ionisation": "e⁻ + Fe(CO)3(NMe3) → Fe(CO)2(NMe3)⁺ + CO + 2 e⁻", "eV": {"ωB97M-V": 6.88, "PBE0-D3(BJ)": 7.4, "r²SCAN-D4": 8.23, "B2GP-PLYP-D3(BJ)": 7.27}, "agreement": "They agree on its sign, and span 1.35 eV (20% of ωB97M-V's).", "of_which_eV": {"zero-point": -0.1, "spin–orbit": 0.0}, "dissociation_energy_of_Fe(CO)3(NMe3)⁺_into_these_in_ωB97M-V_eV": 0.96}, {"dissociative ionisation": "e⁻ + Fe(CO)3(NMe3) → Fe(CO)2(NMe3) + CO⁺ + 2 e⁻", "eV": {"ωB97M-V": 15.6, "PBE0-D3(BJ)": 15.58, "r²SCAN-D4": 15.69, "B2GP-PLYP-D3(BJ)": 16.02}, "agreement": "They agree on its sign, and span 0.44 eV (3% of ωB97M-V's).", "of_which_eV": {"zero-point": -0.09, "spin–orbit": 0.0}, "dissociation_energy_of_Fe(CO)3(NMe3)⁺_into_these_in_ωB97M-V_eV": 9.68}, {"dissociative attachment": "e⁻ + Fe(CO)3(NMe3) → Fe(CO)2(NMe3)⁻ + CO", "eV": {"ωB97M-V": 1.45, "PBE0-D3(BJ)": 1.4, "r²SCAN-D4": 1.51, "B2GP-PLYP-D3(BJ)": 2.19}, "agreement": "They agree on its sign, and span 0.79 eV (54% of ωB97M-V's).", "of_which_eV": {"zero-point": -0.13, "spin–orbit": 0.0}, "dissociation_energy_of_Fe(CO)3(NMe3)⁻_into_these_in_ωB97M-V_eV": 1.98}, {"ion pair": "e⁻ + Fe(CO)3(NMe3) → Fe(CO)2(NMe3)⁻ + CO⁺ + e⁻", "eV": {"ωB97M-V": 15.66, "PBE0-D3(BJ)": 15.37, "r²SCAN-D4": 15.34, "B2GP-PLYP-D3(BJ)": 16.21}, "agreement": "They agree on its sign, and span 0.87 eV (6% of ωB97M-V's).", "of_which_eV": {"zero-point": -0.12, "spin–orbit": 0.0}}]}, {"parts": [{"species": "Fe(CO)3", "name": "tricarbonyliron", "spins": {"Fe(CO)3": "triplet", "Fe(CO)3⁺": "quartet", "Fe(CO)3⁻": "doublet"}, "in_ωB97M-V_eV": {"adiabatic ionisation energy": 6.62, "adiabatic electron affinity": 1.36}}, {"species": "NMe3", "name": "trimethylamine", "spins": {"NMe3": "singlet", "NMe3⁺": "doublet"}, "in_ωB97M-V_eV": {"adiabatic ionisation energy": 7.72}, "notes": ["No form of NMe3⁻ was found that holds its electron and lies less than 1 eV above NMe3, in ωB97X-D3(BJ) and without zero-point energy."]}], "thresholds": [{"bond dissociation energy at 0 K": "Fe(CO)3(NMe3) → Fe(CO)3 + NMe3", "eV": {"ωB97M-V": 1.34, "PBE0-D3(BJ)": 1.37, "r²SCAN-D4": 1.5, "B2GP-PLYP-D3(BJ)": 1.04}, "agreement": "They agree on its sign, and span 0.46 eV (34% of ωB97M-V's).", "of_which_eV": {"zero-point": -0.08, "spin–orbit": 0.0}}, {"dissociative ionisation": "e⁻ + Fe(CO)3(NMe3) → Fe(CO)3⁺ + NMe3 + 2 e⁻", "eV": {"ωB97M-V": 7.96, "PBE0-D3(BJ)": 8.42, "r²SCAN-D4": 9.33, "B2GP-PLYP-D3(BJ)": 8.35}, "agreement": "They agree on its sign, and span 1.37 eV (17% of ωB97M-V's).", "of_which_eV": {"zero-point": -0.11, "spin–orbit": 0.0}, "dissociation_energy_of_Fe(CO)3(NMe3)⁺_into_these_in_ωB97M-V_eV": 2.04}, {"dissociative ionisation": "e⁻ + Fe(CO)3(NMe3) → Fe(CO)3 + NMe3⁺ + 2 e⁻", "eV": {"ωB97M-V": 9.06, "PBE0-D3(BJ)": 8.93, "r²SCAN-D4": 8.96, "B2GP-PLYP-D3(BJ)": 8.75}, "agreement": "They agree on its sign, and span 0.31 eV (3% of ωB97M-V's).", "of_which_eV": {"zero-point": -0.13, "spin–orbit": 0.0}, "dissociation_energy_of_Fe(CO)3(NMe3)⁺_into_these_in_ωB97M-V_eV": 3.14}, {"dissociative attachment": "e⁻ + Fe(CO)3(NMe3) → Fe(CO)3⁻ + NMe3", "eV": {"ωB97M-V": -0.02, "PBE0-D3(BJ)": -0.21, "r²SCAN-D4": -0.42, "B2GP-PLYP-D3(BJ)": -0.44}, "agreement": "They leave its sign open, as one is within 0.05 eV of zero, and span 0.42 eV.", "of_which_eV": {"zero-point": -0.08, "spin–orbit": 0.0}, "dissociation_energy_of_Fe(CO)3(NMe3)⁻_into_these_in_ωB97M-V_eV": 0.52}, {"ion pair": "e⁻ + Fe(CO)3(NMe3) → Fe(CO)3⁻ + NMe3⁺ + e⁻", "eV": {"ωB97M-V": 7.71, "PBE0-D3(BJ)": 7.35, "r²SCAN-D4": 7.05, "B2GP-PLYP-D3(BJ)": 7.26}, "agreement": "They agree on its sign, and span 0.66 eV (9% of ωB97M-V's).", "of_which_eV": {"zero-point": -0.13, "spin–orbit": 0.0}}]}], "notes": ["In ωB97M-V the lowest dissociative ionisation here is e⁻ + Fe(CO)3(NMe3) → Fe(CO)2(NMe3)⁺ + CO + 2 e⁻, at 6.88 eV. It's the lowest in the other methods too.", "In ωB97M-V the lowest dissociative attachment here is e⁻ + Fe(CO)3(NMe3) → Fe(CO)3⁻ + NMe3, at -0.02 eV. It's the lowest in the other methods too."]}, "structures": [{"species": "Fe(CO)3(NMe3)", "spin": "triplet", "⟨S²⟩_in_ωB97M-V": 2.11, "spins_relaxed": ["singlet", "triplet"], "in_ωB97X-D3(BJ)": {"parts": [{"part": "Fe", "count": 1, "Hirshfeld_charge_e": -0.01, "Hirshfeld_spin": 1.97}, {"part": "CO", "count": 3, "distances_Å": {"Fe–C": 1.838}, "Hirshfeld_charge_e": -0.09, "Hirshfeld_spin": -0.02}, {"part": "NMe3", "count": 1, "distances_Å": {"Fe–N": 2.099}, "Hirshfeld_charge_e": 0.28, "Hirshfeld_spin": 0.09}], "angles_degrees": {"C–Fe–C": [99], "C–Fe–N": [119]}, "zero_point_energy_eV": 4.013, "atoms_Å": "Fe 0.000 0.000 0.000; C -0.942 -1.054 -1.174; O -1.510 -1.709 -1.928; C 0.276 1.453 -1.091; O 0.461 2.341 -1.796; C 1.650 -0.792 -0.172; O 2.679 -1.283 -0.310; C 0.152 1.155 2.687; N -0.776 0.302 1.927; C -2.088 0.960 1.813; C -0.922 -1.003 2.592; H 1.134 0.666 2.750; H -0.227 1.338 3.711; H 0.274 2.117 2.172; H -1.973 1.923 1.297; H -2.530 1.136 2.812; H -2.767 0.328 1.225; H -1.331 -0.882 3.614; H -1.600 -1.640 2.007; H 0.057 -1.497 2.652"}}, {"species": "Fe(CO)3(NMe3)⁺", "spin": "quartet", "⟨S²⟩_in_ωB97M-V": 3.79, "spins_relaxed": ["doublet", "quartet"], "electronic_energies_of_other_low_spins_over_this_one_eV": {"doublet": {"ωB97M-V": 0.26, "PBE0-D3(BJ)": 0.17, "r²SCAN-D4": -0.15, "B2GP-PLYP-D3(BJ)": -0.05}}, "starts_relaxed": {"by the learned potential": 48, "by DFT": 5}, "in_ωB97X-D3(BJ)": {"parts": [{"part": "Fe", "count": 1, "Hirshfeld_charge_e": 0.15, "Hirshfeld_spin": 2.75}, {"part": "CO", "count": 3, "distances_Å": {"Fe–C": 1.997}, "Hirshfeld_charge_e": 0.15, "Hirshfeld_spin": 0.05}, {"part": "NMe3", "count": 1, "distances_Å": {"Fe–N": 2.074}, "Hirshfeld_charge_e": 0.39, "Hirshfeld_spin": 0.09}], "angles_degrees": {"C–Fe–C": [109], "C–Fe–N": [110, 111]}, "zero_point_energy_eV": 3.984, "atoms_Å": "Fe 0.000 0.000 0.000; C -1.224 -1.154 -1.076; O -1.928 -1.806 -1.667; C 0.223 1.747 -0.944; O 0.340 2.743 -1.454; C 1.782 -0.895 0.113; O 2.785 -1.399 0.205; C 0.162 1.166 2.666; N -0.769 0.307 1.901; C -2.087 0.969 1.792; C -0.919 -0.999 2.582; H 1.144 0.678 2.742; H -0.220 1.348 3.685; H 0.279 2.134 2.157; H -1.977 1.935 1.279; H -2.520 1.148 2.791; H -2.777 0.334 1.219; H -1.326 -0.865 3.599; H -1.605 -1.640 2.011; H 0.059 -1.495 2.658"}}, {"species": "Fe(CO)3(NMe3)⁻", "spin": "doublet", "⟨S²⟩_in_ωB97M-V": 0.92, "spins_relaxed": ["doublet", "quartet"], "starts_relaxed": {"by the learned potential": 28, "by DFT": 4}, "in_ωB97X-D3(BJ)": {"parts": [{"part": "Fe", "count": 1, "Hirshfeld_charge_e": -0.14, "Hirshfeld_spin": 1.22}, {"part": "CO", "count": 2, "distances_Å": {"Fe–C": 1.762}, "Hirshfeld_charge_e": -0.35, "Hirshfeld_spin": -0.09}, {"part": "CO", "count": 1, "distances_Å": {"Fe–C": 1.772}, "Hirshfeld_charge_e": -0.29, "Hirshfeld_spin": -0.08}, {"part": "NMe3", "count": 1, "distances_Å": {"Fe–N": 2.138}, "Hirshfeld_charge_e": 0.11, "Hirshfeld_spin": 0.04}], "angles_degrees": {"C–Fe–C": [100, 119], "C–Fe–N": [108, 114]}, "zero_point_energy_eV": 3.988, "atoms_Å": "Fe 0.000 0.000 0.000; C 1.313 1.168 -0.129; O 2.271 1.846 -0.229; C 0.379 -1.025 -1.395; O 0.622 -1.699 -2.324; C 0.067 -1.207 1.281; O 0.222 -2.053 2.086; C -1.974 1.631 -1.517; N -1.944 0.842 -0.284; C -2.183 1.702 0.875; C -2.950 -0.221 -0.343; H -1.739 0.978 -2.368; H -1.202 2.409 -1.466; H -2.973 2.098 -1.673; H -1.403 2.475 0.918; H -3.182 2.188 0.822; H -2.120 1.099 1.792; H -3.974 0.198 -0.471; H -2.720 -0.888 -1.184; H -2.902 -0.814 0.579"}}], "notes_on_the_results": {"doubts": ["ωB97M-V lies 0.39 eV outside the other functionals' range for e⁻ + Fe(CO)3(NMe3) → Fe(CO)2(NMe3)⁺ + CO + 2 e⁻ (and over 0.3 eV for 2 more thresholds), so the main value is unsure. In smaller compounds of transition metals where it did so, CCSD(T) usually lay towards the others.", "The double hybrid lies 0.68 eV outside the other functionals' range for e⁻ + Fe(CO)3(NMe3) → Fe(CO)2(NMe3)⁻ + CO. Either side may be wrong, as where one determinant describes a species badly.", "In the reference determinant of B2GP-PLYP-D3(BJ), Fe(CO)3(NMe3) is a mixture of spins (⟨S²⟩ is 2.84, against 2.00 for a pure triplet), which makes B2GP-PLYP-D3(BJ) less sure.", "The methods disagree on the spin of Fe(CO)3(NMe3)⁺: the doublet is lower in r²SCAN-D4 and B2GP-PLYP-D3(BJ), by up to 0.15 eV. The relaxed Fe(CO)3(NMe3)⁺ is taken as the quartet in every method.", "In ωB97M-V, Fe(CO)3(NMe3)⁻ is a mixture of spins (⟨S²⟩ is 0.92, against 0.75 for a pure doublet), and no energy is corrected for that.", "In ωB97M-V, Fe(CO)2(NMe3) is a mixture of spins (⟨S²⟩ is 2.23, against 2.00 for a pure triplet), and no energy is corrected for that.", "The methods disagree on the spin of Fe(CO)2(NMe3)⁺: the doublet is lower in r²SCAN-D4, by up to 0.13 eV. The relaxed Fe(CO)2(NMe3)⁺ is taken as the quartet in every method.", "The methods disagree on the spin of Fe(CO)2(NMe3)⁻: the doublet is lower in B2GP-PLYP-D3(BJ), by up to 0.16 eV. The relaxed Fe(CO)2(NMe3)⁻ is taken as the quartet in every method.", "In ωB97M-V, Fe(CO)2(NMe3)⁻ is a mixture of spins (⟨S²⟩ is 4.06, against 3.75 for a pure quartet), and no energy is corrected for that.", "In the reference determinant of B2GP-PLYP-D3(BJ), Fe(CO)3 is a mixture of spins (⟨S²⟩ is 2.40, against 2.00 for a pure triplet), which makes B2GP-PLYP-D3(BJ) less sure.", "The methods disagree on the spin of Fe(CO)3⁻: the quartet is lower in B2GP-PLYP-D3(BJ), by up to 0.21 eV. The relaxed Fe(CO)3⁻ is taken as the doublet in every method.", "In the reference determinant of B2GP-PLYP-D3(BJ), Fe(CO)3⁻ is a mixture of spins (⟨S²⟩ is 1.69, against 0.75 for a pure doublet), which makes B2GP-PLYP-D3(BJ) less sure.", "In ωB97M-V, Fe(CO)3(NMe3)⁻ at the neutral's structure is a mixture of spins (⟨S²⟩ is 1.04, against 0.75 for a pure doublet), and no energy is corrected for that.", "In the reference determinant of B2GP-PLYP-D3(BJ), Fe(CO)3(NMe3) at the anion's structure is a mixture of spins (⟨S²⟩ is 2.76, against 2.00 for a pure triplet), which makes B2GP-PLYP-D3(BJ) less sure."]}, "run_times": ["ωB97X-D3(BJ) relaxations of a neutral species, with its vibrations, and its single points in four functionals and with spin–orbit coupling, and its ions at that structure, its Hartree–Fock orbitals and its dipole in small fields, in PySCF (20 atoms): 2,830 s on 16 vCPUs (AMD EPYC).", "search over the ions' shapes, conformers and spins, with the learned potential OrbMol-v2, 4 runs (7 to 20 atoms): 39 to 158 s each on 4 vCPUs (AMD EPYC).", "ωB97X-D3(BJ) relaxations of a cation, with its vibrations, and its single points in four functionals and with spin–orbit coupling, in PySCF (20 atoms): 2,213 s on 16 vCPUs (AMD EPYC).", "ωB97X-D3(BJ) relaxations of an anion, with its vibrations, and its single points in four functionals and with spin–orbit coupling, in PySCF (20 atoms): 2,681 s on 16 vCPUs (AMD EPYC).", "search over shapes, conformers and spins, with the learned potential OrbMol-v2 (18 atoms): 86 s on 4 vCPUs (AMD EPYC).", "ωB97X-D3(BJ) relaxations of a neutral species, with its vibrations, and its single points in four functionals and with spin–orbit coupling, and its ions at that structure, its Hartree–Fock orbitals and its dipole in small fields, in PySCF, 2 runs (7 to 18 atoms): 1,096 to 2,744 s each on 8 vCPUs (AMD EPYC).", "ωB97X-D3(BJ) relaxations of a cation, with its vibrations, and its single points in four functionals and with spin–orbit coupling, in PySCF, 2 runs (7 to 18 atoms): 1,305 to 1,820 s each on 8 vCPUs (AMD EPYC).", "ωB97X-D3(BJ) relaxations of an anion, with its vibrations, and its single points in four functionals and with spin–orbit coupling, in PySCF, 2 runs (7 to 18 atoms): 3,018 to 3,032 s each on 8 vCPUs (AMD EPYC).", "ωB97X-D3(BJ) relaxations of a neutral species, with its vibrations, and its single points in four functionals and with spin–orbit coupling, and its ions at that structure, its Hartree–Fock orbitals and its dipole in small fields, in PySCF, 2 runs (2 to 13 atoms): 21 to 304 s each on 4 vCPUs (AMD EPYC).", "ωB97X-D3(BJ) relaxations of a cation, with its vibrations, and its single points in four functionals and with spin–orbit coupling, in PySCF, 2 runs (2 to 13 atoms): 26 to 242 s each on 4 vCPUs (AMD EPYC).", "ωB97X-D3(BJ) relaxations of an anion, in PySCF, 2 runs (2 to 13 atoms): 14 to 129 s each on 4 vCPUs (AMD EPYC)."]}